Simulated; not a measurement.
{"formula": "HfO2", "crystal": "monoclinic HfO2", "space_group": "P2_1/c", "property": "how much a point defect lowers the lattice thermal conductivity", "of": {"defect": "P on O's site", "site": "4e (0.4295, 0.1655, 0.6568)", "charge": -1, "unpaired_electrons": 0, "guest's_distance_from_that_site_in_r²SCAN_Å": 0.84, "masses_amu": {"P": 31.0, "O": 16.0}, "1e20_per_cm3_as_percent_of_the_atoms": 0.11}, "series": ["Defects on O's site in monoclinic HfO2, at a charge of −1, as scatterers of heat", "P on O's site in monoclinic HfO2, at each charge, as a scatterer of heat", "P on O's site in different crystals, at a charge of −1, as a scatterer of heat"], "method": {"programs": "VASP 6.6.1 for the forces, phono3py 4.13 for three-phonon scattering and the Boltzmann equation, FourPhonon 1.3 for four-phonon scattering, and our own scripts for the sum over the three lowest branches, isotope scattering (by Tamura's formula), relaxations, force constants and T-matrix", "steps": ["The defect's spin and starting structure were taken from a separate search of ours in VASP, among several structures. By that search's energies in r²SCAN, set against HSE06's band edges, this is its stable charge for Fermi levels from 3.38 to 5.64 eV above the valence-band top, in a gap of 5.68 eV.", "It was relaxed in r²SCAN in supercells of 72 and 144 sites, and from r²SCAN's structure in HSE06 and in PBEsol in 72, each at that method's own lattice constants, in a uniform background charge. Its distances and stretching constants are given for the large supercell in r²SCAN, and for the small one in the other two.", "In each of those, force constants were calculated for the guest and its first neighbours, and for any far-moved or spin-bearing atoms and their neighbours, by moves of ±0.02 Å, with symmetry used for equivalent atoms. In r²SCAN's small supercell that was done for the nearest 23 atoms, out to about the second neighbours, and every method takes the outer ones' part from there. HSE06 and PBEsol take the change from the small supercell to the large one from r²SCAN. Further out, to about 9 Å, the change in the force constants comes from the defect's strain and the pure crystal's third-order constants.", "Each phonon's rate of scattering is the T-matrix's, which holds to all orders for one defect in an endless crystal (after Mingo and others, 2010). It's averaged over the defect's orientations, multiplied by the concentration, and added to the phonon's other rates. A rate that is given for a frequency is a weighted mean over the phonons within about 12% of it, each scaled to it as the fourth power (or within about 20% and as the square, for the pure crystal's). So near a sharp resonance it can be far from the rate at that very frequency. Mass and bonds interfere, so their separate parts don't add up to the whole. A resonance here is a frequency at which one scattering channel's phase shift rises through an odd multiple of π/2, where that channel scatters as strongly as it can. It may be sharp or very broad, and is counted only if the shift goes on by at least 0.1π before it falls back. The shifts are found with the crystal's spectrum smoothed over about 0.2% of its highest frequency, so a resonance that needs a sharper feature of that spectrum, such as a flat band's edge, isn't counted. In 200 tests on coarser grids of frequencies and wavevectors, 96% gave the same result within 3%. In the others the lowest resonance moved by up to 60%, or was found on only one grid.", "The pure crystal was relaxed in each method, at 0 K and with no thermal expansion. HSE06's was relaxed in r²SCAN with the hybrid's change in the forces and stress added, as found in a supercell of 72 atoms.", "Its harmonic force constants come from moving each atom by ±0.02 Å, in r²SCAN in a supercell of 144 atoms. HSE06's and PBEsol's are those, plus the method's own difference from r²SCAN in 72 atoms. Each supercell has one k-point, away from Γ, and a cutoff of 420 eV. The dipoles' long-range part has VASP's Born charges in PBEsol, and the electronic permittivity in r²SCAN from our DFT code. It's multiplied by 1.03 in HSE06 and 0.92 in PBEsol, as fitted to their distant force constants.", "Its third- and fourth-order constants were fitted to the forces in small, randomly shaken supercells, in r²SCAN and in PBEsol. HSE06 has no fit of its own. It takes r²SCAN's, with the third order multiplied by 1.02, the ratio of the two methods' cubic forces in one shaken supercell.", "The conductivity is the lattice's alone, with three-phonon, four-phonon and natural isotope scattering, and is a mean over directions unless one is named. Relaxation times were summed over a mesh of 2,197 wavevectors, except in the three lowest branches, which our own script summed over 6,000 distinct ones that crowd towards Γ. There the three- and four-phonon rates are interpolated, with the three-phonon ones near Γ calculated on meshes two and four times as fine. For longer waves than were calculated, both are taken to fall as the square of the frequency. What the full solution of the Boltzmann equation adds to the relaxation times' result was taken from a mesh of 125 wavevectors, and the tunnelling between branches was added."], "known_error": "This method missed our pass mark against measurements at 300 K. For 11 impurities that give few free carriers, r²SCAN's added thermal resistivity is typically off by a factor of 1.6, either way, where the mark was 1.5. The worst three are off by 2.5 to 3, and the conductivity itself typically by 22%. Of 21 pairs of their samples that differ clearly, 15 are in the right order. A twelfth impurity gave no result. No oxide is in that check. It's much worse for dopants that give free carriers. For five in Si, 3C-SiC and GaN, the measured added resistivity is typically four times r²SCAN's, and can be far more, probably because the carriers' own scattering is left out. So these values aren't those of a crystal with that many free carriers. The change in the force constants is cut off beyond the nearest atoms, in every method alike. Against r²SCAN's own forces for a frozen sound wave, on ten dopants, that put the bonds' part of the scattering off by about 10% in the middle of the acoustic band, and by a typical factor of 1.5 (2.7 at worst) at the lowest frequencies tested, either way. Against published calculations of 12 defects, r²SCAN's added resistivity is within 40% for nine. For three shallow dopants it's about two to four times smaller than theirs, which we haven't explained."}, "results": {"r²SCAN": {"mean_conductivity_at_300_K_without_free_carriers_W_per_m_K": {"pure": 13.1, "1e17 per cm³": 13.1, "1e18 per cm³": 13.0, "1e19 per cm³": 12.6, "1e20 per cm³": 10.2, "1e21 per cm³": 5.32}, "defects_per_cm3_that_lower_it_by": {"a tenth": 3.4e+19, "half": 5.5e+20}, "with_1e20_defects_per_cm3": {"fall_at_300_K_percent": 22, "added_thermal_resistivity_at_300_K_m_K_per_kW": 22, "conductivity_at_300_K_with_part_of_the_scattering_W_per_m_K": {"the change of mass alone": 12.9, "the change of the bonds alone": 10.2}, "other_conductivities_W_per_m_K": {"along a, at 300 K": {"pure": 13.1, "with_defects": 10.2}, "along b, at 300 K": {"pure": 14.9, "with_defects": 11.5}, "across a and b, at 300 K": {"pure": 11.2, "with_defects": 8.88}, "at 200 K": {"pure": 21.7, "with_defects": 14.6}, "at 400 K": {"pure": 9.51, "with_defects": 7.94}, "at 600 K": {"pure": 6.32, "with_defects": 5.64}, "with boundaries that limit free paths to 20 nm, at 300 K": {"pure": 5.41, "with_defects": 4.48}, "with boundaries that limit free paths to 100 nm, at 300 K": {"pure": 8.42, "with_defects": 6.49}, "with boundaries that limit free paths to 1000 nm, at 300 K": {"pure": 11.4, "with_defects": 8.63}}, "below_which_half_of_the_heat_is_carried_by_relaxation_times_at_300_K": {"frequency_THz": {"pure": 2.3}, "free_path_nm": {"pure": 41}}, "mean_scattering_rates_of_phonons_at_300_K_per_ns": {"1.5 THz": {"by_the_defects": 5.7, "by_their_mass_alone": 0.0093, "by_their_bonds_alone": 5.6, "in_the_pure_crystal": 40}, "2 THz": {"by_the_defects": 34, "by_their_mass_alone": 0.029, "by_their_bonds_alone": 33, "in_the_pure_crystal": 61}, "3 THz": {"by_the_defects": 81, "by_their_mass_alone": 0.22, "by_their_bonds_alone": 79, "in_the_pure_crystal": 120}, "4 THz": {"by_the_defects": 81, "by_their_mass_alone": 2.1, "by_their_bonds_alone": 80, "in_the_pure_crystal": 180}, "6 THz": {"by_the_defects": 130, "by_their_mass_alone": 14, "by_their_bonds_alone": 130, "in_the_pure_crystal": 330}, "8 THz": {"by_the_defects": 150, "by_their_mass_alone": 27, "by_their_bonds_alone": 140, "in_the_pure_crystal": 670}}}, "lowest_resonance": {"frequency_THz": 2.4}, "the_guest's_neighbours": [{"to": "1 Hf", "distance_Å": 2.37, "stretching_constant_eV_per_Å2": 13.1}, {"to": "1 Hf", "distance_Å": 2.37, "stretching_constant_eV_per_Å2": 12.0}, {"to": "1 Hf", "distance_Å": 2.56, "stretching_constant_eV_per_Å2": 5.1}, {"to": "1 O", "distance_Å": 2.76, "stretching_constant_eV_per_Å2": 4.1}, {"to": "1 O", "distance_Å": 2.94, "stretching_constant_eV_per_Å2": 2.6}], "O's_neighbours_in_the_pure_crystal": [{"to": "1 Hf", "distance_Å": 2.03, "stretching_constant_eV_per_Å2": 7.6}, {"to": "1 Hf", "distance_Å": 2.04, "stretching_constant_eV_per_Å2": 6.7}, {"to": "1 Hf", "distance_Å": 2.13, "stretching_constant_eV_per_Å2": 3.9}, {"to": "1 O", "distance_Å": 2.52, "stretching_constant_eV_per_Å2": 4.9}, {"to": "1 O", "distance_Å": 2.56, "stretching_constant_eV_per_Å2": 4.6}], "principal_stiffnesses_against_moving_that_atom_alone_eV_per_Å2": {"P": [9.6, 12.4, 32.2], "O in the pure crystal": [5.1, 15.2, 26.8]}}, "HSE06": {"mean_conductivity_at_300_K_without_free_carriers_W_per_m_K": {"pure": 13.0, "1e17 per cm³": 13.0, "1e18 per cm³": 13.0, "1e19 per cm³": 12.6, "1e20 per cm³": 10.1, "1e21 per cm³": 5.27}, "defects_per_cm3_that_lower_it_by": {"a tenth": 3.2e+19, "half": 5.3e+20}, "with_1e20_defects_per_cm3": {"fall_at_300_K_percent": 23, "added_thermal_resistivity_at_300_K_m_K_per_kW": 23, "conductivity_at_300_K_with_part_of_the_scattering_W_per_m_K": {"the change of mass alone": 12.9, "the change of the bonds alone": 10.1}, "other_conductivities_W_per_m_K": {"along a, at 300 K": {"pure": 13.2, "with_defects": 10.2}, "along b, at 300 K": {"pure": 14.6, "with_defects": 11.1}, "across a and b, at 300 K": {"pure": 11.4, "with_defects": 8.94}, "at 200 K": {"pure": 21.7, "with_defects": 14.4}, "at 400 K": {"pure": 9.49, "with_defects": 7.88}, "at 600 K": {"pure": 6.31, "with_defects": 5.62}, "with boundaries that limit free paths to 20 nm, at 300 K": {"pure": 5.4, "with_defects": 4.46}, "with boundaries that limit free paths to 100 nm, at 300 K": {"pure": 8.4, "with_defects": 6.44}, "with boundaries that limit free paths to 1000 nm, at 300 K": {"pure": 11.3, "with_defects": 8.55}}, "below_which_half_of_the_heat_is_carried_by_relaxation_times_at_300_K": {"frequency_THz": {"pure": 2.3}, "free_path_nm": {"pure": 41}}, "mean_scattering_rates_of_phonons_at_300_K_per_ns": {"1.5 THz": {"by_the_defects": 5.9, "by_their_mass_alone": 0.0088, "by_their_bonds_alone": 5.8, "in_the_pure_crystal": 40}, "2 THz": {"by_the_defects": 37, "by_their_mass_alone": 0.028, "by_their_bonds_alone": 36, "in_the_pure_crystal": 61}, "3 THz": {"by_the_defects": 86, "by_their_mass_alone": 0.19, "by_their_bonds_alone": 83, "in_the_pure_crystal": 120}, "4 THz": {"by_the_defects": 83, "by_their_mass_alone": 1.9, "by_their_bonds_alone": 81, "in_the_pure_crystal": 190}, "6 THz": {"by_the_defects": 130, "by_their_mass_alone": 15, "by_their_bonds_alone": 130, "in_the_pure_crystal": 330}, "8 THz": {"by_the_defects": 140, "by_their_mass_alone": 25, "by_their_bonds_alone": 130, "in_the_pure_crystal": 670}}}, "lowest_resonance": {"frequency_THz": 2.4}, "the_guest's_neighbours": [{"to": "1 Hf", "distance_Å": 2.38, "stretching_constant_eV_per_Å2": 12.8}, {"to": "1 Hf", "distance_Å": 2.39, "stretching_constant_eV_per_Å2": 11.2}, {"to": "1 Hf", "distance_Å": 2.57, "stretching_constant_eV_per_Å2": 5.0}, {"to": "1 O", "distance_Å": 2.75, "stretching_constant_eV_per_Å2": 4.1}, {"to": "1 O", "stretching_constant_eV_per_Å2": 3.0}], "O's_neighbours_in_the_pure_crystal": [{"to": "1 Hf", "distance_Å": 2.03, "stretching_constant_eV_per_Å2": 7.2}, {"to": "1 Hf", "distance_Å": 2.04, "stretching_constant_eV_per_Å2": 6.5}, {"to": "1 Hf", "distance_Å": 2.12, "stretching_constant_eV_per_Å2": 4.1}, {"to": "1 O", "distance_Å": 2.52, "stretching_constant_eV_per_Å2": 5.0}, {"to": "1 O", "distance_Å": 2.55, "stretching_constant_eV_per_Å2": 5.0}], "principal_stiffnesses_against_moving_that_atom_alone_eV_per_Å2": {"P": [9.7, 12.4, 31.9], "O in the pure crystal": [5.2, 15.7, 27.0]}}, "PBEsol": {"mean_conductivity_at_300_K_without_free_carriers_W_per_m_K": {"pure": 13.2, "1e17 per cm³": 13.2, "1e18 per cm³": 13.2, "1e19 per cm³": 12.8, "1e20 per cm³": 10.2, "1e21 per cm³": 5.35}, "defects_per_cm3_that_lower_it_by": {"a tenth": 3.3e+19, "half": 5.4e+20}, "with_1e20_defects_per_cm3": {"fall_at_300_K_percent": 22, "added_thermal_resistivity_at_300_K_m_K_per_kW": 22, "conductivity_at_300_K_with_part_of_the_scattering_W_per_m_K": {"the change of mass alone": 13.1, "the change of the bonds alone": 10.3}, "other_conductivities_W_per_m_K": {"along a, at 300 K": {"pure": 13.0, "with_defects": 10.1}, "along b, at 300 K": {"pure": 15.4, "with_defects": 11.7}, "across a and b, at 300 K": {"pure": 11.3, "with_defects": 8.89}, "at 200 K": {"pure": 22.2, "with_defects": 14.9}, "at 400 K": {"pure": 9.56, "with_defects": 7.95}, "at 600 K": {"pure": 6.33, "with_defects": 5.64}, "with boundaries that limit free paths to 20 nm, at 300 K": {"pure": 5.37, "with_defects": 4.45}, "with boundaries that limit free paths to 100 nm, at 300 K": {"pure": 8.44, "with_defects": 6.49}, "with boundaries that limit free paths to 1000 nm, at 300 K": {"pure": 11.4, "with_defects": 8.65}}, "below_which_half_of_the_heat_is_carried_by_relaxation_times_at_300_K": {"frequency_THz": {"pure": 2.3}, "free_path_nm": {"pure": 42}}, "mean_scattering_rates_of_phonons_at_300_K_per_ns": {"1.5 THz": {"by_the_defects": 6.5, "by_their_mass_alone": 0.0098, "by_their_bonds_alone": 6.4, "in_the_pure_crystal": 40}, "2 THz": {"by_the_defects": 40, "by_their_mass_alone": 0.031, "by_their_bonds_alone": 39, "in_the_pure_crystal": 60}, "3 THz": {"by_the_defects": 76, "by_their_mass_alone": 0.27, "by_their_bonds_alone": 73, "in_the_pure_crystal": 120}, "4 THz": {"by_the_defects": 76, "by_their_mass_alone": 2.8, "by_their_bonds_alone": 75, "in_the_pure_crystal": 180}, "6 THz": {"by_the_defects": 120, "by_their_mass_alone": 15, "by_their_bonds_alone": 120, "in_the_pure_crystal": 320}, "8 THz": {"by_the_defects": 140, "by_their_mass_alone": 28, "by_their_bonds_alone": 130, "in_the_pure_crystal": 670}}}, "lowest_resonance": {"frequency_THz": 5.1}, "the_guest's_neighbours": [{"to": "1 Hf", "distance_Å": 2.39, "stretching_constant_eV_per_Å2": 10.7}, {"to": "1 Hf", "distance_Å": 2.39, "stretching_constant_eV_per_Å2": 11.9}, {"to": "1 Hf", "distance_Å": 2.58, "stretching_constant_eV_per_Å2": 4.5}, {"to": "1 O", "distance_Å": 2.75, "stretching_constant_eV_per_Å2": 3.8}, {"to": "1 O"}], "O's_neighbours_in_the_pure_crystal": [{"to": "1 Hf", "distance_Å": 2.03, "stretching_constant_eV_per_Å2": 7.2}, {"to": "1 Hf", "distance_Å": 2.04, "stretching_constant_eV_per_Å2": 6.7}, {"to": "1 Hf", "distance_Å": 2.12, "stretching_constant_eV_per_Å2": 4.1}, {"to": "1 O", "distance_Å": 2.52, "stretching_constant_eV_per_Å2": 4.6}, {"to": "1 O", "distance_Å": 2.56, "stretching_constant_eV_per_Å2": 4.5}], "principal_stiffnesses_against_moving_that_atom_alone_eV_per_Å2": {"P": [9.5, 11.4, 29.6], "O in the pure crystal": [4.8, 14.6, 26.2]}}}, "structure": {"host": {"cell_in_Å": {"r²SCAN": {"a": 5.09, "b": 5.158, "c": 5.266, "β": 99.473}, "HSE06": {"a": 5.091, "b": 5.147, "c": 5.263, "β": 99.523}, "PBEsol": {"a": 5.075, "b": 5.156, "c": 5.243, "β": 99.625}}, "sites_in_r²SCAN": [["Hf", "4e", 0.2237, 0.0417, 0.2922], ["O", "4e", 0.0523, 0.7422, 0.5209], ["O", "4e", 0.4295, 0.1655, 0.6568]], "starting_structure": "a measured one from the Crystallography Open Database"}, "the_guest's_place_in_r²SCAN_as_fractions_of_the_cell": [0.388, 0.081, 0.781], "nearby_atoms_in_r²SCAN_in_Å_from_the_guest_with_x_along_a_and_y_in_the_plane_of_a_and_b": [["P", 0.0, 0.0, 0.0], ["Hf", -1.01, 2.14, 0.14], ["Hf", 2.24, -0.71, -0.36], ["Hf", -0.4, -0.25, -2.51], ["O", 1.12, -2.46, 0.21], ["O", -2.04, 0.97, -1.59], ["O", -0.32, 1.62, 2.25], ["O", -1.55, -1.87, -1.42], ["Hf", -1.22, -0.17, 2.56], ["O", -1.96, -1.71, 1.25], ["O", -2.56, 0.9, 1.08], ["O", 1.38, -1.23, -2.29], ["O", 2.75, 0.82, 1.05], ["Hf", -2.97, -0.6, -0.38], ["O", 0.82, 3.03, 0.34], ["O", 0.48, -1.26, 2.87], ["Hf", -0.79, -3.22, 0.04]]}, "notes": {"on all the methods": ["These values are for this defect alone, spread at random, with no clusters or precipitates. The higher concentrations may be far more than the crystal can dissolve.", "A charged defect comes with free carriers or with other defects that balance its charge, and their own scattering is left out, as is any heat that carriers conduct. For a shallow dopant, the free carriers can scatter more than the dopant does.", "The charge's pull on the ions is included only within the supercell. In 16 tests in r²SCAN, carrying it on to 11 Å by Coulomb's law typically raised the added resistivity by about 10% (from −4 to +21%), so it's probably a little low here, unless other charges screen that pull. The rates at the lowest frequencies typically rose by half, and at most nearly threefold, while some others fell. In 56 more tests it moved the lowest resonance by over 10% in about a tenth, and at most by a factor of two.", "In r²SCAN the guest has moved 0.8 Å off the site of the O that it replaces, so it isn't a plain substitution.", "Spin–orbit coupling is left out.", "In r²SCAN, the added resistivity at 1e20 per cm³ changes by 0.78% without the finest mesh of wavevectors, by relaxation times, and by 0.73% if the second neighbours' own force constants come from the strain alone.", "One of the pure crystal's shear moduli can be found from its long waves in two ways, which elasticity requires to agree. As speeds of sound, they differ by 9% in r²SCAN, probably from errors in the supercell's most distant force constants. ", "The fit of r²SCAN's third-order constants leaves 9.4% of the cubic forces unexplained, against 3 to 6% in most of our crystals, so the pure crystal's scattering is less sure.", "The pure crystal's own force constants and scattering rates were calculated once beforehand, in 731 core-hours, which the runs below leave out.", "VASP prints its BRMIX warning once in a charged cell's first, rough run, since that starts from neutral atoms' density. That one is harmless."]}, "run_times": ["r²SCAN relaxation in VASP (72 atoms): 893 s on 16 vCPUs (AMD EPYC).", "r²SCAN force constants in VASP, 5 runs (72 atoms): 1,510 to 2,589 s each on 16 vCPUs (AMD EPYC).", "the change in the force constants, and the supercell's stability, 4 runs: 2 s each on 4 vCPUs (AMD EPYC).", "r²SCAN relaxation in VASP (144 atoms): 891 s on 32 vCPUs (Intel Xeon).", "r²SCAN force constants in VASP, 8 runs (144 atoms): 1,520 to 2,585 s each on 32 vCPUs (AMD EPYC, Intel Xeon).", "the T-matrix, and the Boltzmann equation in phono3py, 3 runs: 133 to 187 s each on 16 vCPUs (AMD EPYC, Intel Xeon).", "the scattering's phase shifts, for any resonances, 3 runs: 59 to 83 s each on 16 vCPUs (AMD EPYC, Intel Xeon).", "HSE06 relaxation in VASP (72 atoms): 1,245 s on 16 vCPUs (AMD EPYC).", "HSE06 force constants in VASP, 16 runs (72 atoms): 1,514 to 3,221 s each on 16 vCPUs (AMD EPYC, Intel Xeon).", "PBEsol relaxation in VASP (72 atoms): 221 s on 16 vCPUs (AMD EPYC).", "PBEsol force constants in VASP, 2 runs (72 atoms): 530 to 2,686 s each on 16 vCPUs (AMD EPYC, Intel Xeon)."]}